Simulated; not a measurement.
{"formula": "C18H24MgN2O10", "space_group": "P-1", "property": "orbital make-up of the electronic states", "method": {"name": "r²SCAN+rVV10, with Löwdin's projections of the states", "program": "our DFT code", "known_error": "In our tests on 61 crystals, our DFT code and VASP agreed within 0.05 eV on a centre and 1 point on a share nine times in ten, but another choice of orbitals often changes a share by 10 to 60% of itself, and typically moves a centre by 0.1 eV, or by 0.3 for an early metal's d and 0.7 for a metal's p."}, "notes": ["Our DFT code projects the states on free atoms' orbitals, made orthogonal by Löwdin's method, and our own script averages over energy, so counts and shares are approximate.", "A shell's centre is the mean energy of the middle 80% of its filled states, over all its element's atoms, and its marks are the means around their 10% and 90% points. Its count includes its share of the bonds, so a formally empty shell has one too.", "Energies are from the valence-band top, and states are counted down to −12 eV. A shell may have gaps between its marks, so its centre is a mean and needn't be a level. Weight in a distant band can pull a mark far out, and the centre too.", "The shares of the highest filled and the lowest empty state are means over any states that are degenerate with them. Those within 0.3 eV can differ, since a flatter band nearby can outweigh that state.", "The rest of the states lies in shells that aren't named, such as most elements' outer s, or in no orbital, as between the atoms. Most metals' empty p shells aren't projected on, so their neighbours' counts and shares take in part of that weight.", "The remaining notes are on the crystal's structure and ground state.", "In a crystal of molecules, the gap in r²SCAN+rVV10 was typically 35 to 45% narrower than by G₀W₀ in our tests."], "caution": "Some of these results are doubtful; see the notes after them.", "values": {"filled_shells": {"N 2p": {"electrons_per_atom": 3.7, "centre_eV": -6.0, "lower_mark_eV": -10.7, "upper_mark_eV": -1.0}, "H 1s": {"electrons_per_atom": 0.6, "centre_eV": -6.07, "lower_mark_eV": -9.5, "upper_mark_eV": -3.4}, "C 2p": {"electrons_per_atom": 2.7, "centre_eV": -4.91, "lower_mark_eV": -9.3, "upper_mark_eV": -1.1}, "O 2p": {"electrons_per_atom": 4.9, "centre_eV": -3.79, "lower_mark_eV": -7.9, "upper_mark_eV": -1.1}}, "shares_within_0.3_eV_of_the_valence_band_top_percent": {"C 2p": 72, "N 2p": 17, "O 2p": 10, "H 1s": 1, "the rest": 1}, "shares_within_0.3_eV_of_the_conduction_band_bottom_percent": {"C 2p": 76, "O 2p": 17, "H 1s": 2, "the rest": 4}, "shares_of_the_highest_filled_state_percent": {"C 2p": 72, "N 2p": 18, "O 2p": 8, "the rest": 1}, "shares_of_the_lowest_empty_state_percent": {"C 2p": 76, "O 2p": 16, "H 1s": 3, "the rest": 5}}, "structure": {"cell": {"a": 6.604, "b": 8.958, "c": 9.526, "alpha": 112.99, "beta": 100.09, "gamma": 94.81}, "sites": [["N", "2i", 0.126, 0.6858, 0.2457], ["H", "2i", 0.0774, 0.7584, 0.1898], ["H", "2i", 0.0827, 0.7501, 0.7746], ["H", "2i", 0.076, 0.121, 0.4675], ["H", "2i", 0.2174, 0.2962, 0.1447], ["H", "2i", 0.2439, 0.3827, 0.9197], ["H", "2i", 0.2569, 0.9009, 0.8079], ["H", "2i", 0.2371, 0.0087, 0.6535], ["H", "2i", 0.2582, 0.5984, 0.9677], ["H", "2i", 0.2941, 0.3195, 0.4128], ["H", "2i", 0.3276, 0.4688, 0.7964], ["H", "2i", 0.3575, 0.1558, 0.1094], ["H", "2i", 0.3327, 0.5897, 0.4551], ["Mg", "1a", 0, 0, 0], ["C", "2i", 0.0024, 0.4527, 0.7818], ["C", "2i", 0.2206, 0.4751, 0.8733], ["C", "2i", 0.2389, 0.1611, 0.5272], ["C", "2i", 0.329, 0.0989, 0.6307], ["C", "2i", 0.3379, 0.7343, 0.3214], ["C", "2i", 0.362, 0.2734, 0.4968], ["C", "2i", 0.3738, 0.9366, 0.193], ["C", "2i", 0.4286, 0.6742, 0.4285], ["C", "2i", 0.4605, 0.8526, 0.2929], ["O", "2i", 0.0542, 0.4418, 0.2639], ["O", "2i", 0.1091, 0.869, 0.8049], ["O", "2i", 0.1805, 0.8989, 0.1279], ["O", "2i", 0.2405, 0.1974, 0.0622], ["O", "2i", 0.4936, 0.0447, 0.1795]], "relaxed_in": "r²SCAN+rVV10", "starting_structure": "a measured one from the Crystallography Open Database"}, "ground_state": {"method": "r²SCAN+rVV10", "program": "our DFT code", "energy_above_hull_meV_per_atom": 116, "magnetic_order": "none"}, "notes_on_the_results": {"notes": ["What a shell has below the lowest energy that is counted, as in the 2s bands of N, O and F, is left out, so its count can be short. That limit may run through a band here, so the marks and centres of N 2p may depend on it.", "The remaining notes are on the crystal's structure and ground state.", "Its volume ends 6% smaller than in the measured structure from which it began. The calculation leaves out thermal and zero-point expansion."]}, "run_times": {"this_property": ["Our DFT code, r²SCAN+rVV10 single point with density of states (55 atoms, 36 k-points, 441-point k-mesh for the density of states): 1.9 min on 16 vCPUs (AMD EPYC)."]}}